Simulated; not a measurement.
{"formula": "ScMgZrAl", "space_group": "F-43m", "property": "Bader charges", "method": {"name": "r²SCAN, with Bader's analysis of the density", "program": "our DFT code", "known_error": "In our tests on over 100 crystals, our DFT code's and VASP's mean charges of an element differed by 0.01 e in the median, and by about 0.3 e at most, in perchlorates, where our DFT code's match a calculation with all the electrons."}, "notes": ["A Bader charge is not an oxidation state: in a salt it's usually smaller, and in an alloy it also counts how the atoms share the space.", "Our own script averages the atoms' charges, and gives any maximum of the density on a bond between two like atoms of a non-metal or metalloid to those atoms.", "Electrons between the atoms, as in an electride, count as an atom's unless the density has a maximum there."], "values": {"mean_charges_e": {"Sc": 1.25, "Mg": 1.3, "Zr": 0.04, "Al": -2.58}, "mean_basin_volumes_Å3": {"Sc": 13.4, "Mg": 7.6, "Zr": 25.2, "Al": 35.2}}, "structure": {"cell": {"a": 6.881}, "sites": [["Sc", "4a", 0, 0, 0], ["Mg", "4c", 0.25, 0.25, 0.25], ["Zr", "4b", 0.5, 0.5, 0.5], ["Al", "4d", 0.75, 0.75, 0.75]], "relaxed_in": "r²SCAN", "starting_structure": "a calculated one from the Alexandria database"}, "ground_state": {"method": "r²SCAN", "program": "our DFT code", "energy_above_hull_meV_per_atom": 71, "magnetic_order": "none"}, "run_times": {"this_property": ["Our DFT code, r²SCAN single point with Bader charges (4 atoms, 14×14×14 k-mesh): 13 s on 4 vCPUs (AMD EPYC)."]}}